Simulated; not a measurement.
{"formula": "PdPtAgSb", "space_group": "F-43m", "property": "Bader charges", "method": {"name": "r²SCAN, with Bader's analysis of the density", "program": "our DFT code", "known_error": "In our tests on over 100 crystals, our DFT code's and VASP's mean charges of an element differed by 0.01 e in the median, and by about 0.3 e at most, in perchlorates, where our DFT code's match a calculation with all the electrons."}, "notes": ["A Bader charge is not an oxidation state: in a salt it's usually smaller, and in an alloy it also counts how the atoms share the space.", "Our own script averages the atoms' charges, and gives any maximum of the density on a bond between two like atoms of a non-metal or metalloid to those atoms.", "Electrons between the atoms, as in an electride, count as an atom's unless the density has a maximum there.", "The values leave out spin–orbit coupling."], "structure": {"cell": {"a": 6.511}, "sites": [["Pd", "4a", 0, 0, 0], ["Pt", "4b", 0.5, 0.5, 0.5], ["Ag", "4c", 0.25, 0.25, 0.25], ["Sb", "4d", 0.75, 0.75, 0.75]], "relaxed_in": "r²SCAN", "starting_structure": "a calculated one from the Alexandria database"}, "values": {"mean_charges_e": {"Pd": -0.19, "Pt": -0.62, "Ag": 0.17, "Sb": 0.63}, "mean_basin_volumes_Å3": {"Pd": 16.4, "Pt": 19.4, "Ag": 15.3, "Sb": 17.9}}, "ground_state": {"method": "r²SCAN", "program": "our DFT code", "energy_above_hull_meV_per_atom": 93, "magnetic_order": "none"}, "run_times": {"this_property": ["Our DFT code, r²SCAN single point with Bader charges (4 atoms, 15×15×15 k-mesh): 18 s on 4 vCPUs (Intel Xeon)."]}}